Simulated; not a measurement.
{"material": "amorphous SiO₂/largely crystalline HfO₂ with an oxide layer of 50% In and 50% Sc", "family": "dipole layers between amorphous silica and largely crystalline hafnia", "design": {"dopant": "In", "codopant": "Sc", "share": 50}, "added_cations_1e14_per_cm2": {"In": 3.63, "Sc": 3.63}, "method": "Learned potentials made this structure. NEP89 quenched the two films, and PET-MAD relaxed them, and then, with every mass set to 25 u, melted the middle of the stack at 5000 K, held it at 3200 K for 4.5 ps, cooled it to 1400 K in 9 ps and then to 100 K, and relaxed it. r²SCAN at 500 eV (PAW, Γ point, dipole correction) then relaxed it for up to 12 steps, towards 0.12 eV/Å. Atoms tagged 0 stayed where the potentials put them, and those tagged 2 moved as one body. The undoped stacks' and crystalline oxides' values were calculated beforehand in the DFT code, with the same PAW files. A threshold shift is the vacuum step of a blank, which is the same stack with a layer of HfO₂, less this stack's.", "check_against_measurements": "This method missed its check: for six elements, differences between mean shifts were 0.32 V off, where 0.25 was allowed and predicting no change gives 0.44. That supports a large change's direction, and not its size. The other quantities are unchecked. No measured shift was compared for In. Measured with Sc alone, in other stacks: −0.05 V for a whole film of its oxide, with fixed charge taken out (Adachi et al., ECS Transactions 11(4), 157, 2007).", "limits": "There is no silicon channel, gate metal or fixed charge, and the layer was put at the interface by hand. The potentials have no explicit long-range electrostatics. PET-MAD's energies favour large dipoles more than r²SCAN's do, so it probably exaggerates differences between layers. The slab's free faces can set its gap. The melt's height is fixed by an assumed volume for each oxide, which the added thickness mostly repeats.", "note": "This is one small glass. Its step scatters from glass to glass by 0.6 to 1.2 V, depending on the layer, so only the mean of many is a prediction. A state's shares are as the DFT code divides it among the atoms, and another division would give other shares.", "zero_of_the_shifts": "The blank only adds HfO₂ to HfO₂, which should shift nothing, yet its vacuum step lies 0.26 ± 0.05 V from that of the stack with no layer, for an unknown cause. So the zero of these shifts is unsure by about that much, and those from the blank were mostly more negative than the measured ones. This layer's mean shift is negative from the blank and positive from the stack with no layer, so the calculation doesn't show which way it moves a threshold.", "threshold_shift_of_all_cells_V": {"mean": -0.08, "standard_error": 0.066, "cells": 127, "mean_from_the_stack_with_no_layer": 0.192}, "r2SCAN": {"vacuum_step_hafnia_less_silica_eV": -1.277, "slab_gap_eV": 3.284, "highest_filled_state_shares": {"Si": 0.0, "O": 0.95, "Hf": 0.04, "In": 0.0, "Sc": 0.01}, "lowest_empty_state_shares": {"Si": 0.02, "O": 0.56, "Hf": 0.07, "In": 0.32, "Sc": 0.02}, "threshold_shift_V": -0.127, "largest_force_left_eV_per_angstrom": 0.711, "dopants": {"In": {"effective_coordination_number": 5.06, "oxygen_bond_angstrom": 2.159, "share_of_its_oxygens_on_Si": 0.38, "share_of_its_oxygens_on_Hf": 0.5}, "Sc": {"effective_coordination_number": 4.7, "oxygen_bond_angstrom": 2.045, "share_of_its_oxygens_on_Si": 0.37, "share_of_its_oxygens_on_Hf": 0.63}}, "Si_O_Si_bridges": 43, "oxygens_on_one_Si": 10, "O_O_bonds": 0}, "structure_from_the_learned_potentials": {"cell_angstrom": [10.5, 10.5, 28.0], "elements": "Si O Si O O Si Si O Si O O O O Si O Si O O O O Si O Si O O Si Si Si O O O O Si O O Si O O O Si O O O Si O Si O O O O O O O Si Si O O O O O O O Si Si Si O Si O O Si O O O Hf O O O Hf Hf O Hf O O O O O O O O O O Hf O O O Hf O O O Hf O O O O O Hf O O O Hf O Hf O Hf Hf O Hf O O O O O Hf Hf O Hf Hf O O O Hf O Hf Hf O O Hf O O O Hf O Hf Hf O O O O In O In O O Sc In O O O O Sc O Sc Sc In", "tags": "00001100011011111111101000011110101011010100110101001100111000000000110012211121221212212221111111212211222122122122121112221111221221122122211111111111111111111111", "positions_angstrom": [[4.75, 7.036, 8.36], [2.42, 5.132, 5.614], [0.911, 1.338, 5.879], [9.968, 1.146, 5.11], [8.179, 0.794, 11.742], [7.417, 5.736, 9.057], [4.015, 5.354, 5.992], [6.361, 6.863, 8.57], [9.177, 10.267, 5.543], [1.291, 6.199, 8.861], [5.41, 0.93, 11.586], [8.077, 5.046, 7.713], [1.845, 3.544, 12.56], [4.099, 0.705, 10.621], [6.596, 4.929, 10.227], [1.234, 10.129, 13.428], [3.111, 4.432, 10.128], [9.661, 7.6, 11.97], [4.482, 0.831, 9.054], [10.173, 8.304, 9.419], [1.79, 4.678, 9.124], [4.184, 5.686, 7.601], [3.048, 8.31, 10.392], [8.884, 2.545, 7.825], [4.571, 6.675, 5.204], [6.017, 2.934, 5.967], [1.333, 4.062, 6.208], [6.861, 1.587, 11.201], [2.188, 7.554, 11.498], [10.147, 3.268, 14.427], [3.696, 9.688, 10.89], [9.097, 10.41, 7.183], [0.233, 3.591, 12.926], [2.568, 8.235, 5.223], [2.948, 1.818, 10.934], [8.727, 3.839, 6.852], [0.307, 0.003, 12.081], [6.928, 1.443, 9.562], [7.56, 3.459, 5.762], [9.058, 7.74, 10.452], [10.188, 4.301, 6.214], [6.859, 3.07, 11.906], [1.618, 2.688, 5.373], [0.97, 7.788, 8.576], [2.182, 8.704, 9.076], [9.759, 1.025, 11.327], [4.386, 8.223, 7.3], [10.046, 2.514, 11.924], [6.209, 0.022, 7.219], [9.843, 0.899, 9.69], [0.701, 8.116, 7.041], [10.209, 9.089, 5.023], [0.913, 3.669, 10.102], [2.27, 3.287, 10.999], [6.171, 10.5, 5.589], [0.667, 1.459, 7.479], [8.725, 6.29, 9.807], [5.023, 4.991, 12.545], [4.187, 7.295, 9.834], [5.818, 1.536, 5.128], [7.659, 10.104, 5.013], [1.819, 3.884, 7.729], [4.148, 8.184, 5.677], [5.887, 1.155, 8.329], [1.2, 8.951, 5.737], [4.926, 4.071, 5.574], [9.696, 1.158, 8.069], [5.078, 9.391, 5.088], [7.257, 3.955, 15.419], [6.474, 4.672, 11.841], [1.77, 10.483, 5.749], [5.759, 2.565, 7.538], [3.774, 8.722, 18.409], [4.31, 2.419, 22.563], [0.31, 9.422, 20.974], [9.733, 7.909, 17.824], [1.509, 4.148, 19.022], [5.51, 9.463, 18.911], [6.976, 7.669, 21.46], [2.822, 9.946, 13.285], [4.312, 5.917, 22.562], [3.167, 0.669, 22.984], [1.542, 0.614, 19.271], [5.609, 7.667, 22.932], [6.192, 8.743, 14.014], [0.312, 5.921, 20.974], [5.56, 9.421, 20.976], [1.274, 2.058, 17.148], [0.357, 4.168, 22.929], [8.086, 2.419, 21.171], [8.088, 5.919, 21.169], [0.191, 6.019, 18.4], [6.786, 5.993, 17.237], [6.409, 7.681, 19.377], [6.814, 4.152, 19.224], [5.582, 5.855, 18.868], [9.487, 0.453, 18.86], [3.986, 2.388, 17.11], [8.416, 4.169, 22.982], [0.131, 2.525, 18.813], [5.557, 2.42, 20.976], [3.168, 7.67, 22.984], [0.998, 0.769, 14.52], [6.591, 2.292, 17.283], [0.307, 2.418, 20.971], [9.561, 2.418, 22.559], [3.165, 4.17, 22.987], [9.135, 0.025, 16.036], [5.607, 4.168, 22.932], [9.564, 9.418, 22.562], [6.76, 0.681, 19.324], [9.561, 5.918, 22.559], [0.36, 0.67, 22.931], [8.033, 4.261, 17.432], [1.725, 4.169, 21.458], [2.838, 9.42, 21.172], [5.481, 2.883, 15.616], [5.56, 5.918, 20.975], [4.233, 0.682, 18.946], [1.398, 9.381, 17.122], [4.493, 7.334, 15.43], [8.418, 0.671, 22.987], [4.312, 9.419, 22.561], [6.975, 0.669, 21.461], [7.669, 8.507, 10.804], [3.024, 7.825, 16.858], [0.33, 9.349, 18.875], [6.71, 9.486, 17.218], [2.835, 2.42, 21.174], [2.839, 5.918, 21.172], [5.283, 2.404, 18.88], [5.608, 0.671, 22.933], [1.724, 0.668, 21.457], [4.062, 5.804, 14.134], [4.299, 4.138, 19.011], [8.087, 9.419, 21.178], [1.726, 7.669, 21.458], [2.246, 6.211, 14.083], [8.418, 7.666, 22.986], [0.359, 7.67, 22.93], [6.974, 4.169, 21.458], [1.28, 7.607, 19.374], [7.986, 0.659, 17.577], [2.798, 0.604, 17.491], [8.46, 7.368, 14.854], [1.641, 6.193, 17.046], [9.52, 4.317, 18.918], [9.132, 2.433, 17.281], [9.974, 8.611, 15.814], [4.115, 4.392, 15.496], [7.633, 7.896, 12.788], [0.626, 8.688, 14.068], [10.294, 5.167, 12.904], [0.906, 6.978, 12.808], [6.608, 7.766, 15.922], [5.276, 1.373, 14.517], [9.49, 5.354, 16.613], [3.999, 6.247, 17.764], [3.695, 9.909, 16.1], [2.979, 4.471, 17.53], [7.467, 5.638, 12.767], [10.37, 1.734, 15.674], [4.528, 10.052, 14.259], [8.798, 5.15, 14.49]]}, "structure_after_r2SCAN": {"cell_angstrom": [10.5, 10.5, 28.0], "elements": "Si O Si O O Si Si O Si O O O O Si O Si O O O O Si O Si O O Si Si Si O O O O Si O O Si O O O Si O O O Si O Si O O O O O O O Si Si O O O O O O O Si Si Si O Si O O Si O O O Hf O O O Hf Hf O Hf O O O O O O O O O O Hf O O O Hf O O O Hf O O O O O Hf O O O Hf O Hf O Hf Hf O Hf O O O O O Hf Hf O Hf Hf O O O Hf O Hf Hf O O Hf O O O Hf O Hf Hf O O O O In O In O O Sc In O O O O Sc O Sc Sc In", "tags": "00001100011011111111101000011110101011010100110101001100111000000000110012211121221212212221111111212211222122122122121112221111221221122122211111111111111111111111", "positions_angstrom": [[4.75, 7.036, 8.36], [2.42, 5.132, 5.614], [0.911, 1.338, 5.879], [9.968, 1.146, 5.11], [8.146, 0.786, 11.748], [7.38, 5.696, 9.021], [4.015, 5.354, 5.992], [6.361, 6.863, 8.57], [9.177, 10.267, 5.543], [1.301, 6.205, 8.866], [5.377, 0.921, 11.529], [8.077, 5.046, 7.713], [1.828, 3.675, 12.483], [4.07, 0.665, 10.595], [6.519, 4.782, 10.047], [1.122, 10.02, 13.465], [3.127, 4.394, 10.072], [9.59, 7.636, 11.85], [4.461, 0.843, 9.037], [10.114, 8.276, 9.324], [1.8, 4.688, 9.1], [4.184, 5.686, 7.601], [3.047, 8.236, 10.462], [8.884, 2.545, 7.825], [4.571, 6.675, 5.204], [6.017, 2.934, 5.967], [1.333, 4.062, 6.208], [6.83, 1.538, 11.158], [2.286, 7.368, 11.584], [10.106, 3.132, 14.24], [3.735, 9.627, 10.892], [9.097, 10.41, 7.183], [0.172, 3.612, 12.79], [2.568, 8.235, 5.223], [2.897, 1.773, 10.942], [8.727, 3.839, 6.852], [0.187, 0.095, 12.217], [6.951, 1.388, 9.533], [7.56, 3.459, 5.762], [8.978, 7.76, 10.344], [10.188, 4.301, 6.214], [6.821, 3.017, 11.834], [1.618, 2.688, 5.373], [0.97, 7.788, 8.576], [2.13, 8.687, 9.199], [9.705, 1.029, 11.301], [4.386, 8.223, 7.3], [10.033, 2.554, 11.749], [6.209, 0.022, 7.219], [9.834, 0.843, 9.681], [0.701, 8.116, 7.041], [10.209, 9.089, 5.023], [0.914, 3.675, 10.059], [2.269, 3.264, 10.931], [6.171, 10.5, 5.589], [0.667, 1.459, 7.479], [8.638, 6.262, 9.833], [4.869, 4.868, 12.233], [4.172, 7.258, 9.829], [5.818, 1.536, 5.128], [7.659, 10.104, 5.013], [1.819, 3.884, 7.729], [4.148, 8.184, 5.677], [5.887, 1.155, 8.329], [1.2, 8.951, 5.737], [4.926, 4.071, 5.574], [9.696, 1.158, 8.069], [5.078, 9.391, 5.088], [6.922, 3.598, 15.045], [6.351, 4.574, 11.653], [1.77, 10.483, 5.749], [5.759, 2.565, 7.538], [3.676, 7.604, 17.984], [3.785, 2.008, 22.133], [-0.215, 9.012, 20.544], [9.234, 7.572, 17.505], [0.958, 3.764, 18.773], [5.053, 8.948, 18.451], [6.451, 7.258, 21.03], [2.641, 9.81, 13.128], [3.788, 5.507, 22.132], [2.642, 0.259, 22.554], [1.047, 0.237, 18.781], [5.084, 7.256, 22.502], [6.011, 8.482, 13.762], [-0.213, 5.51, 20.544], [5.036, 9.011, 20.546], [0.824, 1.943, 16.837], [-0.168, 3.758, 22.499], [7.561, 2.008, 20.741], [7.564, 5.508, 20.739], [-0.327, 5.637, 18.13], [6.29, 5.594, 16.877], [6.06, 7.237, 18.975], [6.214, 3.832, 18.822], [4.932, 5.511, 18.404], [8.989, 0.071, 18.441], [3.518, 1.991, 16.634], [7.892, 3.758, 22.552], [-0.404, 2.156, 18.458], [5.033, 2.009, 20.546], [2.643, 7.259, 22.554], [1.038, 0.509, 14.74], [6.132, 1.976, 16.942], [-0.218, 2.007, 20.542], [9.037, 2.007, 22.129], [2.641, 3.759, 22.557], [8.775, -0.241, 15.61], [5.083, 3.757, 22.502], [9.04, 9.007, 22.132], [6.242, 0.288, 18.887], [9.036, 5.507, 22.129], [-0.165, 0.259, 22.501], [7.501, 3.882, 17.144], [1.2, 3.758, 21.028], [2.313, 9.009, 20.742], [5.125, 2.538, 15.204], [5.036, 5.508, 20.545], [3.71, 0.096, 18.336], [1.037, 8.885, 16.784], [4.324, 6.844, 14.946], [7.894, 0.26, 22.557], [3.787, 9.008, 22.131], [6.45, 0.258, 21.031], [7.599, 8.538, 10.664], [2.608, 7.142, 16.29], [-0.123, 8.964, 18.497], [6.33, 9.087, 16.81], [2.31, 2.009, 20.744], [2.314, 5.507, 20.742], [4.72, 1.926, 18.454], [5.083, 0.26, 22.504], [1.2, 0.258, 21.027], [3.609, 5.451, 13.705], [3.711, 3.649, 18.655], [7.562, 9.009, 20.748], [1.202, 7.258, 21.028], [1.918, 6.323, 14.305], [7.893, 7.256, 22.556], [-0.166, 7.26, 22.5], [6.449, 3.758, 21.028], [0.804, 7.225, 18.998], [7.506, 0.299, 17.167], [2.234, 0.217, 16.894], [8.237, 7.098, 14.596], [1.111, 5.714, 16.804], [8.959, 3.891, 18.617], [8.667, 2.076, 16.873], [9.631, 8.35, 15.568], [3.699, 3.855, 14.751], [7.497, 7.756, 12.591], [0.427, 8.611, 13.951], [10.151, 5.144, 12.8], [0.746, 6.947, 12.754], [6.314, 7.321, 15.597], [5.114, 0.894, 14.313], [8.998, 5.008, 16.372], [3.537, 5.412, 16.935], [3.36, 9.326, 15.871], [2.342, 3.829, 17.18], [7.321, 5.543, 12.559], [9.961, 1.5, 15.363], [4.348, 9.606, 14.11], [8.508, 4.912, 14.293]]}, "run_times": ["melt and quench of 2 cells with the learned potential PET-MAD, 64 runs (164 atoms): 2,557 to 7,213 s each on 4 vCPUs (AMD EPYC, Intel Xeon).", "r²SCAN relaxation, 128 runs (164 atoms): 101 to 719 s each on 16 vCPUs (AMD EPYC, Intel Xeon).", "HSE06 single point, 4 runs (164 atoms): 594 to 761 s each on 16 vCPUs (AMD EPYC, Intel Xeon)."]}